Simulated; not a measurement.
{"formula": "YMg2MnH8", "space_group": "P-3m1", "property": "spin–orbit splittings at the band edges", "method": {"name": "r²SCAN with spin–orbit coupling", "program": "dft", "known_error": "In our tests on 11 semiconductors with no atom heavier than tellurium, r²SCAN's split-off energies were typically 5% under the measured ones (in Carrier and Wei, arXiv:cond-mat/0403409), while its gaps are usually too narrow, and its spin splittings have had only one test against measurement (Sakano et al., arXiv:1205.3005)."}, "notes": ["The bands, and so the gap, were made self-consistent with spin–orbit coupling, with no atom moved.", "The crystal has an inversion, which with time reversal keeps every level twofold, so no band's spins are split.", "The remaining notes are on the crystal's structure and ground state.", "The gap in r²SCAN is typically 20 to 30% too narrow, by our tests."], "values": {"r²SCAN_gap_without_the_coupling_eV": 1.25, "r²SCAN_gap_with_the_coupling_eV": 1.23, "valence_top_at": "L", "conduction_bottom_at": "A", "valence_spin_splitting_meV": 0, "valence_spin_splitting_coefficient_α_eV_Å": 0, "conduction_spin_splitting_meV": 0, "conduction_spin_splitting_coefficient_α_eV_Å": 0}, "structure": {"cell": {"a": 4.477, "c": 5.85}, "sites": [["Y", "1a", 0, 0, 0], ["Mg", "2d", "1/3", "2/3", 0.3795], ["Mn", "1b", 0, 0, 0.5], ["H", "2d", "1/3", "2/3", 0.044], ["H", "6i", 0.1647, 0.8353, 0.6675]], "relaxed_in": "r²SCAN", "starting_structure": "a calculated one from the Alexandria database"}, "ground_state": {"method": "r²SCAN", "program": "dft", "energy_above_hull_meV_per_atom": 17, "magnetic_order": "none"}, "notes_on_the_results": {"notes": ["Without the coupling, neither edge is a threefold level that lies clear of the other bands, so no split-off energy is given."]}, "run_times": {"this_property": ["r²SCAN+SOC single point with band energies (12 atoms, 100 k-points, with a search for the band edges over many further k-points): 4 s on 16 vCPUs (Intel Xeon)."]}}